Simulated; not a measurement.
{"title": "SiH₂* → Si* + H₂(g), bridging neighbouring atoms of two dimers in one row (Si and Si) on Si(001)-2×1", "sort": "elimination from an adsorbed fragment", "process": "epitaxy on Si from the vapour, or its doping, pretreatment or contamination", "equation": "SiH₂* → Si* + H₂(g)", "surface": "Si(001)-2×1: rows of dimers, eight to a cell. It is clean but for the reacting site. The site is neighbouring atoms of two dimers in one row (Si and Si), which the group bridges. In the equation, * marks a group on the surface.", "series": [{"series": "elimination from an adsorbed fragment, as the site changes (reaction: SiH₂* → Si* + H₂(g); crystal: Si; face: (001)-2×1; cover of the other sites: none)", "what_changes": "the site", "here": "bridging neighbouring atoms of two dimers in one row (Si and Si)"}, {"series": "elimination from an adsorbed fragment, as the reaction changes (crystal: Si; face: (001)-2×1; cover of the other sites: none; bridging neighbouring atoms of two dimers in one row (Si and Si))", "what_changes": "the reaction", "here": "SiH₂* → Si* + H₂(g)"}, {"series": "elimination from an adsorbed fragment, as the crystal changes (reaction: SiH₂* → Si* + H₂(g); face: (001)-2×1; cover of the other sites: none; site: neighbouring atoms of two dimers in one row, bridged)", "what_changes": "the crystal", "here": "Si, bridging neighbouring atoms of two dimers in one row (Si and Si)"}, {"series": "elimination from an adsorbed fragment, as the cover of the other sites changes (reaction: SiH₂* → Si* + H₂(g); crystal: Si; face: (001)-2×1; bridging neighbouring atoms of two dimers in one row (Si and Si))", "what_changes": "the cover of the other sites", "here": "none"}, {"series": "elimination from an adsorbed fragment, as the top layers change (reaction: SiH₂* → Si* + H₂(g); crystal: Si; face: (001)-2×1; cover of the other sites: none; site: neighbouring atoms of two dimers in one row, bridged)", "what_changes": "the top layers", "here": "the crystal's own, bridging neighbouring atoms of two dimers in one row (Si and Si)"}], "method": {"slab": "The slab has 7 atomic layers, and was built at the bulk's r²SCAN+rVV10 lattice constants. Its lowest two layers are held, as is the underside's ending of H. The top's reconstruction and cover were chosen, and weren't tested against others. For this record DFT relaxed all but the 64 held atoms of the slab's 147 (Si₁₁₃H₃₄), in a periodic cell of 15.37 by 15.37 Å at 90° (2.36 nm²) that is 25 Å high.", "dft": "Plane-wave PAW DFT in our DFT code, with a cutoff of 510 eV (around which the plane waves fade out), the single k-point (0.25, 0.25), Gaussian smearing of 0.02 eV and a dipole correction. Each gas is one molecule in a box, at the same cutoff. Structures were converged on r²SCAN+rVV10's own forces, to 0.03 eV/Å unless a doubt says otherwise, by our optimiser, in which a learned potential only chooses the next point. Each energy is then a single point with a search for lower electronic states, magnetic ones included. The values in HSE06-D3(BJ), rev-vdW-DF2 and RPBE are such single points on r²SCAN+rVV10's structures, and not those methods' own minima or saddles. RPBE has no dispersion term, so can put a state that dispersion binds, as it does a large adsorbed molecule, far too high.", "search": "Paths were searched with the potential PET-MAD (PET-MAD-S 1.6, learned from r²SCAN without spin), with D3(BJ) added. From 2 choices of reacting atoms it relaxed 107 poses with the bonds half made, tried to climb from 13 of them to saddles, and drove the bonds from 10 other starts, and found 23 paths, repeats included. 3 of the lowest paths were then tried in DFT. The record gives one that runs downhill from the gas if there is one, and otherwise the lowest, preferring those without side reactions. Each saddle has a negative curvature in DFT, and was followed down on both sides. A lower path, or another reaction altogether, may exist.", "zero_point_terms": "They are harmonic, from the vibrations of 5 atoms at and around the reacting bonds, with all the others held. Each is for r²SCAN+rVV10's own states, and needn't suit a method whose value is between others. "}, "known_errors": ["This sort of step hasn't been checked against measurements. Where 17 of our saddles' energies from the gas were set against experiments, mostly for small molecules on silicon and metals, r²SCAN+rVV10 was off by 0.38 eV on average (70% of their mean size), and too low in 16. On the same structures the error was 0.30 eV (55%) in rev-vdW-DF2, 0.28 eV (51%) in RPBE.", "In 94 random steps of this kind, a second search with two to four times the tries found a path more than 0.1 eV lower, or one with no barrier, in 6, where barriers averaged 1.0 eV. Six slower ones hadn't ended, and neither search can find a mechanism that wasn't among its routes.", "On our structures, mostly of non-metals, VASP's single points repeated 133 of r²SCAN+rVV10's barriers to 0.008 eV on average (1% of their mean size), and 159 reaction energies to 0.012 eV (1%). A finer k-mesh moved such values by under 0.01 eV on average (under 1%), and by 0.17 eV at most.", "Energies are electronic ones, extrapolated to no smearing, with no zero-point, thermal or entropy terms and no spin–orbit coupling. They hold for this slab and coverage, and the slab's size wasn't varied for this case."], "reacting_bonds": {"site_and_mechanism": "the group's H leaves with one of its own H atoms", "bonds_to_form": ["H146–H147"], "bonds_to_break": ["Si145–H146", "Si145–H147"]}, "outcome": "One saddle was found on the path.", "values": [{"quantity": "barrier", "definition": "The energy of the saddle less that of the surface before the step.", "eV": {"r²SCAN+rVV10": 1.95, "HSE06-D3(BJ)": 1.99, "rev-vdW-DF2": 1.84, "RPBE": 1.85}, "agreement": "The slab's 3 methods with dispersion span 0.15 eV, or 8% of r²SCAN+rVV10's value.", "zero_point_term_to_add_eV": {"r²SCAN+rVV10": -0.12}}, {"quantity": "reverse barrier", "definition": "The energy of the saddle less that of the path's end.", "eV": {"r²SCAN+rVV10": 0.71, "HSE06-D3(BJ)": 0.73, "rev-vdW-DF2": 0.78, "RPBE": 0.83}, "agreement": "The slab's 3 methods with dispersion span 0.07 eV, or 10% of r²SCAN+rVV10's value.", "zero_point_term_to_add_eV": {"r²SCAN+rVV10": 0.02}}, {"quantity": "reaction energy", "definition": "The energy of the products apart less that of the surface before the step. It's negative where the step releases energy. The surface after was relaxed from this path's end, and may not be in its lowest form.", "eV": {"r²SCAN+rVV10": 1.26, "HSE06-D3(BJ)": 1.29, "rev-vdW-DF2": 1.09, "RPBE": 1.02}, "agreement": "The slab's 3 methods with dispersion agree on the sign, and span 0.20 eV, or 16% of r²SCAN+rVV10's value. RPBE, without dispersion, has the same sign as r²SCAN+rVV10.", "zero_point_term_to_add_eV": {"r²SCAN+rVV10": -0.15}}, {"quantity": "reaction energy before anything leaves", "definition": "The energy of the path's end less that of the surface before the step.", "eV": {"r²SCAN+rVV10": 1.25, "HSE06-D3(BJ)": 1.25, "rev-vdW-DF2": 1.06, "RPBE": 1.02}, "agreement": "The slab's 3 methods with dispersion agree on the sign, and span 0.19 eV, or 15% of r²SCAN+rVV10's value. RPBE, without dispersion, has the same sign as r²SCAN+rVV10.", "zero_point_term_to_add_eV": {"r²SCAN+rVV10": -0.14}}, {"quantity": "desorption energy of what leaves", "definition": "The energy of the products apart less that of the path's end. It includes the surface's relaxation afterwards, and no barrier to it was searched for.", "eV": {"r²SCAN+rVV10": 0.02, "HSE06-D3(BJ)": 0.04, "rev-vdW-DF2": 0.02, "RPBE": 0.0}, "agreement": "The slab's 3 methods with dispersion agree on the sign, and span 0.02 eV.", "zero_point_term_to_add_eV": {"r²SCAN+rVV10": -0.01}}], "rate_constants": {"about": "log₁₀ of rates in s⁻¹ over one saddle at one site, by harmonic transition-state theory. Each takes its method's energies, and r²SCAN+rVV10's quantum vibrations of the atoms that the zero-point terms cover, with those under 50 cm⁻¹ raised to that. The spread is that of the methods with dispersion. It isn't the whole error, since tunnelling, other paths, anharmonic motion and the other atoms' entropy are left out. None is given where a barrier is too low for the theory, or from a molecule that the method binds by under 3kT. They haven't been checked against measurements, and aren't rates of growth or etching.", "tables": [{"of": "From the surface before the step over the saddle.", "rates": [{"celsius": 400, "log10_per_second": {"r²SCAN+rVV10": -0.5, "HSE06-D3(BJ)": -0.7, "rev-vdW-DF2": 0.4, "RPBE": 0.3}, "spread_in_decades": 1.1}, {"celsius": 600, "log10_per_second": {"r²SCAN+rVV10": 2.8, "HSE06-D3(BJ)": 2.6, "rev-vdW-DF2": 3.4, "RPBE": 3.4}, "spread_in_decades": 0.8}, {"celsius": 800, "log10_per_second": {"r²SCAN+rVV10": 4.8, "HSE06-D3(BJ)": 4.7, "rev-vdW-DF2": 5.4, "RPBE": 5.3}, "spread_in_decades": 0.7}, {"celsius": 1000, "log10_per_second": {"r²SCAN+rVV10": 6.3, "HSE06-D3(BJ)": 6.1, "rev-vdW-DF2": 6.7, "RPBE": 6.6}, "spread_in_decades": 0.6}]}]}, "notes": ["The path was built on another form of the surface, to which the potential relaxed it. In DFT that lies 0.30 eV below the prepared one, whose place it takes as the reference.", "HSE06-D3(BJ)'s values are less sure, since the program warned of the surface before the step, the saddle, the path's end and the surface after the step (dispersion reference change)."], "states": {"about": "All of these are r²SCAN+rVV10's, unless a key names another method. An atom's number is its place in the cell, and a bonded neighbour is any atom within about 1.3 times the sum of the covalent radii, which at a saddle can be a mere contact. Energies count from the surface before the step, with any arriving gas far away. An imaginary wavenumber is from DFT's curvature along a direction that the optimiser's model gave, so its size is a lower limit. Stiff vibrations are the harmonic ones above 1300 cm⁻¹, of the atoms around the reacting bonds alone. Bader's charges are left out where their basins were doubtful, and on a slab with covalent bonds between like atoms, where their signs can mislead. Löwdin's are on another scale, and are too positive by the electrons that their orbitals miss, as their mean shows. Atoms' moments are Hirshfeld's. A slab's gap and edges are those of the whole thin slab at its k-points, surface states and underside included, so they aren't the material's own. Those points omit Γ, so they can overstate even the slab's gap, and serve only to compare states. Where a molecule has no bound empty level, its LUMO is a state of its box. The dipole is the whole cell's, and is positive where its positive end is on top.", "in_order": [{"state": "the surface before the step", "is": "a minimum", "energy_eV": 0.0, "lengths_Å": {"H146–H147": 2.42, "Si145–H146": 1.49, "Si145–H147": 1.49}, "stiff_vibrations_per_cm": [2149, 2173], "bonded_neighbours_Å": {"Si145": "H147 1.49, H146 1.49, Si11 2.40, Si15 2.41", "H146": "Si145 1.49", "H147": "Si145 1.49"}, "loewdin_charges_e": {"Si145": 0.35, "H146": -0.06, "H147": -0.06, "mean of all atoms": 0.04}, "moments_muB": {"cell": 0.0, "Si16": -0.56, "Si12": 0.56}, "gap_eV": {"r²SCAN+rVV10": 0.54, "HSE06-D3(BJ)": 0.89}, "band_edges_from_the_vacuum_eV": {"r²SCAN+rVV10": {"highest_filled": -5.14, "lowest_empty": -4.6}, "HSE06-D3(BJ)": {"highest_filled": -5.29, "lowest_empty": -4.39}}, "dipole_e_Å": -0.16}, {"state": "the path's start", "is": "a minimum", "energy_eV": 0.0, "lengths_Å": {"H146–H147": 2.42, "Si145–H146": 1.49, "Si145–H147": 1.49}}, {"state": "the saddle", "is": "a saddle", "energy_eV": 1.95, "lengths_Å": {"H146–H147": 1.07, "Si145–H146": 1.59, "Si145–H147": 1.64}, "angles_deg": {"Si145–H146–H147": 73, "Si145–H147–H146": 68}, "imaginary_wavenumber_per_cm": 962, "stiff_vibrations_per_cm": [1732, 1858], "bonded_neighbours_Å": {"Si145": "H146 1.59, H147 1.64, Si11 2.42, Si15 2.43", "H146": "Si145 1.59", "H147": "Si145 1.64"}, "loewdin_charges_e": {"Si145": 0.04, "H146": 0.07, "H147": 0.12, "mean of all atoms": 0.04}, "moments_muB": {"cell": 0.0, "Si16": 0.55, "Si12": -0.55}, "gap_eV": {"r²SCAN+rVV10": 0.53, "HSE06-D3(BJ)": 0.88}, "dipole_e_Å": -0.09}, {"state": "the path's end", "is": "a minimum", "energy_eV": 1.25, "lengths_Å": {"H146–H147": 0.74, "Si145–H146": 3.54, "Si145–H147": 3.45}, "stiff_vibrations_per_cm": [4416], "bonded_neighbours_Å": {"Si145": "Si11 2.36, Si15 2.37, Si27 2.42", "H146": "H147 0.74", "H147": "H146 0.74"}, "loewdin_charges_e": {"Si145": 0.0, "H146": 0.04, "H147": 0.04, "mean of all atoms": 0.04}, "moments_muB": {"cell": 0.0, "Si16": 0.54, "Si12": -0.54}, "gap_eV": {"r²SCAN+rVV10": 0.56, "HSE06-D3(BJ)": 0.91}, "dipole_e_Å": -0.22, "other_bonds_since_the_reactants": "Si27–Si145 formed"}, {"state": "the surface after the step", "is": "a minimum", "bonded_neighbours_Å": {"Si145": "Si11 2.36, Si15 2.37, Si27 2.42"}, "loewdin_charges_e": {"Si145": 0.0, "mean of all atoms": 0.04}, "moments_muB": {"cell": 0.0, "Si16": 0.55, "Si12": -0.54}, "gap_eV": {"r²SCAN+rVV10": 0.57, "HSE06-D3(BJ)": 0.92}, "band_edges_from_the_vacuum_eV": {"r²SCAN+rVV10": {"highest_filled": -5.22, "lowest_empty": -4.65}, "HSE06-D3(BJ)": {"highest_filled": -5.36, "lowest_empty": -4.44}}, "dipole_e_Å": -0.24, "other_bonds_since_the_reactants": "Si27–Si145 formed"}, {"state": "the leaving gas", "is": "a molecule of H₂", "lengths_Å": {"H146–H147": 0.74}, "stiff_vibrations_per_cm": [4430], "bonded_neighbours_Å": {"H146": "H147 0.74", "H147": "H146 0.74"}, "loewdin_charges_e": {"H146": 0.04, "H147": 0.04, "mean of all atoms": 0.04}, "homo_lumo_gap_eV": {"r²SCAN+rVV10": 10.91, "HSE06-D3(BJ)": 11.49}}]}, "structures": {"about": "Positions in Å of the reacting groups and the atoms that hold them, with the vacuum along +z. The slab is periodic in its plane, so two bonded atoms may be printed a cell apart. The minima and saddles are r²SCAN+rVV10's.", "the path's start": "Si11 8.43 7.92 14.99; Si15 8.37 11.34 14.98; Si27 7.86 9.62 13.46; Si145 7.64 9.62 16.49; H146 6.15 9.59 16.40; H147 8.02 9.62 17.93", "the saddle": "Si11 8.43 7.93 14.98; Si15 8.37 11.34 14.97; Si27 7.86 9.62 13.45; Si145 7.52 9.61 16.45; H146 8.31 9.61 17.83; H147 9.04 9.61 17.06", "the path's end": "Si11 8.51 7.87 15.03; Si15 8.44 11.39 15.02; Si27 7.72 9.62 13.54; Si145 7.17 9.60 15.90; H146 7.83 9.39 19.38; H147 8.50 9.42 19.08"}, "run_times": ["relaxations with the learned potential PET-MAD and D3(BJ) (147 atoms): 71 s on 8 vCPUs (AMD EPYC).", "r²SCAN+rVV10 relaxation in our DFT code, with the learned potential PET-MAD choosing the steps, 9 runs (145 to 150 atoms): 55 to 914 s each on 16 vCPUs (AMD EPYC, Intel Xeon).", "r²SCAN+rVV10 single point in our DFT code, with a search for lower electronic states, 11 runs (145 to 147 atoms): 207 to 514 s each on 16 vCPUs (AMD EPYC, Intel Xeon).", "search for the step's paths with the learned potential PET-MAD and D3(BJ) (147 atoms): 1,510 s on 16 vCPUs (Intel Xeon).", "r²SCAN+rVV10 search for saddles and their ends in our DFT code, with the learned potential PET-MAD choosing the steps (147 atoms): 2,879 s on 16 vCPUs (AMD EPYC).", "r²SCAN+rVV10 relaxation of a molecule in our DFT code, with the learned potential PET-MAD choosing the steps (2 atoms): 13 s on 8 vCPUs (AMD EPYC).", "r²SCAN+rVV10 single point of a molecule in our DFT code, with a search for lower electronic states (2 atoms): 14 s on 8 vCPUs (AMD EPYC).", "rev-vdW-DF2 single point of a molecule in our DFT code, with a search for lower electronic states (2 atoms): 11 s on 8 vCPUs (AMD EPYC).", "RPBE single point of a molecule in our DFT code, with a search for lower electronic states (2 atoms): 7 s on 8 vCPUs (AMD EPYC).", "HSE06-D3(BJ) single point of a molecule in our DFT code, with a search for lower electronic states (2 atoms): 12 s on 8 vCPUs (AMD EPYC).", "rev-vdW-DF2 single point in our DFT code, with a search for lower electronic states (147 atoms): 145 s on 16 vCPUs (AMD EPYC).", "RPBE single point in our DFT code, with a search for lower electronic states (147 atoms): 128 s on 16 vCPUs (AMD EPYC).", "HSE06-D3(BJ) single point in our DFT code, with a search for lower electronic states (147 atoms): 20 s on one H200.", "rev-vdW-DF2 single points on 3 structures in our DFT code, with a search for lower electronic states (147 atoms): 493 s on 16 vCPUs (AMD EPYC).", "RPBE single points on 3 structures in our DFT code, with a search for lower electronic states (147 atoms): 393 s on 16 vCPUs (AMD EPYC).", "HSE06-D3(BJ) single points on 3 structures in our DFT code, with a search for lower electronic states (147 atoms): 62 s on one H200.", "r²SCAN+rVV10 force constants by finite differences in our DFT code, 4 runs (145 to 147 atoms): 830 to 1,841 s each on 16 vCPUs (AMD EPYC, Intel Xeon).", "r²SCAN+rVV10 force constants by finite differences in our DFT code (2 atoms): 27 s on 8 vCPUs (AMD EPYC)."]}